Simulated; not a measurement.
{"formula": "Sn8Bi", "space_group": "I4/mmm", "property": "orbital make-up of the electronic states", "method": {"name": "r²SCAN, with Löwdin's projections of the states", "program": "our DFT code", "known_error": "In our tests on 61 crystals, our DFT code and VASP agreed within 0.05 eV on a centre and 1 point on a share nine times in ten, but another choice of orbitals often changes a share by 10 to 60% of itself, and typically moves a centre by 0.1 eV, or by 0.3 for an early metal's d and 0.7 for a metal's p."}, "notes": ["Our DFT code projects the states on free atoms' orbitals, made orthogonal by Löwdin's method, and our own script averages over energy, so counts and shares are approximate.", "A shell's centre is the mean energy of the middle 80% of its filled states, over all its element's atoms, and its marks are the means around their 10% and 90% points. Its count includes its share of the bonds, so a formally empty shell has one too.", "Energies are from the Fermi level, and states are counted down to −17 eV. A shell may have gaps between its marks, so its centre is a mean and needn't be a level. Weight in a distant band can pull a mark far out, and the centre too.", "Densities of states are of both spins, and are converged to about 5%, except beside narrow peaks and in dips. Those at the Fermi level are averaged over about 0.1 eV, so beside a steep edge they take in its tail.", "The rest of the states lies in shells that aren't named, such as most elements' outer s, or in no orbital, as between the atoms.", "These states are calculated without spin–orbit coupling, which would split Bi 6p and Sn 5p.", "The remaining notes are on the crystal's structure and ground state.", "r²SCAN puts grey tin, the reference for Sn, about 0.1 eV per atom too far below white tin, the metal (against the real difference in Mehl et al., arXiv:2010.07168). So a metal's formation energy can be about 0.1 eV too high for each Sn atom, as our fit to measured intermetallics also finds, with a wide scatter. That changes its energy above the hull only where elemental Sn is a competing phase."], "structure": {"cell": {"a": 12.221, "c": 3.343}, "sites": [["Sn", "8h", 0.3306, 0.3306, 0], ["Sn", "8i", 0.3336, 0, 0], ["Bi", "2a", 0, 0, 0]], "relaxed_in": "r²SCAN", "starting_structure": "a calculated one from the Alexandria database"}, "values": {"filled_shells": {"Sn 5s": {"electrons_per_atom": 1.7, "centre_eV": -6.54, "lower_mark_eV": -9.8, "upper_mark_eV": -1.9}, "Sn 5p": {"electrons_per_atom": 2.3, "centre_eV": -3.29, "lower_mark_eV": -8.6, "upper_mark_eV": -0.5}, "Bi 6s": {"electrons_per_atom": 1.9, "centre_eV": -10.85, "lower_mark_eV": -12.6, "upper_mark_eV": -5.0}, "Bi 6p": {"electrons_per_atom": 3.0, "centre_eV": -2.99, "lower_mark_eV": -7.8, "upper_mark_eV": -0.5}}, "states_at_the_fermi_level_per_eV_per_atom": 0.5, "mean_states_per_eV_per_atom_in_ranges_from_the_fermi_level": {"−1.5 to 0 eV": 0.52, "−0.3 to 0 eV": 0.52, "0 to 0.3 eV": 0.54, "0 to 1.5 eV": 0.54}, "shares_at_the_fermi_level_percent": {"Sn 5p": 70, "Sn 5s": 14, "Bi 6p": 12, "Bi 6s": 1, "the rest": 3}, "states_at_the_fermi_level_per_eV_per_atom_of_its_element": {"Sn 5s": 0.076, "Sn 5p": 0.39, "Bi 6s": 0.035, "Bi 6p": 0.54}}, "ground_state": {"method": "r²SCAN", "program": "our DFT code", "energy_above_hull_meV_per_atom": 233, "magnetic_order": "none"}, "notes_on_the_results": {"notes": ["Within 1.5 eV of the Fermi level the density of states, per eV and atom and averaged over about 0.1 eV, is highest (0.56) at +1.10 eV. Within 1.5 eV of the Fermi level it is lowest (0.49) at −1.40 eV."]}, "run_times": {"this_property": ["Our DFT code, r²SCAN single point with density of states (9 atoms, 11×11×11 k-mesh, 20×20×20 k-mesh for the density of states): 66 s on 16 vCPUs (AMD EPYC)."]}}